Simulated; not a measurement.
{"material": "Ir(111) on Mo-ended Mo₂B(001) (CuAl₂ structure)", "family": "metal films on ceramics with which they would react", "design": {"metal": "Ir(111)", "substrate": "Mo2B(001):Mo"}, "interface": "Ir(111) on Mo-ended Mo₂B(001) (CuAl₂ structure)", "metal_structure": "fcc", "model": "A clean film on a clean face, at 0 K. It is strained to a common cell with at least six of its atoms to a layer, and never to a smaller one or a multiple of that, even where the two lattices match, so it usually meets the face at many different sites. The work of adhesion is the work to part them, or twice the metal's surface energy if that is less. The contact angle follows from it by the Young–Dupré equation.", "method": "r²SCAN+rVV10 with PAW at 450 eV, in the DFT code. The learned potential PET-MAD searched for the face's reconstruction and the film's placing, and DFT relaxed the lowest that it found, with the ceramic's lower half held and the film's outer layers rigid. There is no dipole correction. Each material's crystal and surface energy, and an insulator's band edges, were calculated once beforehand, and aren't among this design's timed runs.", "check_against_measurements": {"summary": "This method failed its check. On 45 pairs that would react, changes in the work of adhesion were 1.3 J/m² from those of liquid drops, mostly read at second hand, where 0.45 was allowed and predicting none gives 0.94. Under half of the large changes had the right sign. The drops' works were divided by 0.78, for temperature. A real drop lies on the products of its reaction, while this film lies on the unreacted crystal. The angle was not scored, and the height and any barrier are unchecked.", "properties": {}}, "warnings": ["This face's ending names its highest atoms, or an ionic crystal's highest cation, which needn't make up its whole outer plane."], "work_of_adhesion_J_per_m2": 5.81, "work_to_part_J_per_m2": 5.92, "work_to_part_before_sides_relax_J_per_m2": 6.49, "work_to_part_by_PET_MAD_J_per_m2": 5.06, "given_back_as_sides_relax_J_per_m2": {"film": 0.37, "ceramic": 0.2}, "contact_angle_degrees": 0, "metal_surface_energy_J_per_m2": 2.91, "ceramic_surface_energy_mean_of_both_faces_J_per_m2": 3.36, "first_layer_above_highest_ceramic_atom_angstrom": 2.21, "first_layer_to_nearest_ceramic_atom": {"Ir–Mo": {"least_angstrom": 2.43, "mean_angstrom": 2.59, "film_atoms": 15, "film_atoms_near_the_least": 15, "near_means_within_angstrom": 0.35}, "Ir–B": {"least_angstrom": 3.27, "mean_angstrom": 3.8, "film_atoms": 15, "film_atoms_near_the_least": 2, "near_means_within_angstrom": 0.35}}, "in_the_top_angstrom_of_a_cell_of_the_bare_face": "4 Mo and 1 B", "area_angstrom2": 91.7, "film_principal_strains": [-0.0008, -0.0385], "angle_as_laid_between_film_shortest_in_plane_bond_and_face_shortest_repeat_degrees": 15.9, "k_mesh": [4, 2, 1], "crystals": ["Mo₂B is indexed in I4/mcm, with a = 5.530 Å, c = 4.740 Å, as DFT relaxed it. It started from the Crystallography Open Database's entry 1511240, which PET-MAD relaxed first."], "structure_relaxed_by_PET_MAD": {"cell_angstrom": [[5.53, 5.53, 0.0], [-11.06, 5.53, 0.0], [0.0, 0.0, 27.859]], "elements": ["Mo", "Mo", "Mo", "Mo", "Mo", "Mo", "Mo", "Mo", "Mo", "Mo", "Mo", "Mo", "B", "B", "B", "B", "B", "B", "Mo", "Mo", "Mo", "Mo", "Mo", "Mo", "Mo", "Mo", "Mo", "Mo", "Mo", "Mo", "B", "B", "B", "B", "B", "B", "Mo", "Mo", "Mo", "Mo", "Mo", "Mo", "Mo", "Mo", "Mo", "Mo", "Mo", "Mo", "B", "B", "B", "B", "B", "B", "Mo", "Mo", "Mo", "Mo", "Mo", "Mo", "Mo", "Mo", "Mo", "Mo", "Mo", "Mo", "B", "B", "B", "B", "B", "B", "Ir", "Ir", "Ir", "Ir", "Ir", "Ir", "Ir", "Ir", "Ir", "Ir", "Ir", "Ir", "Ir", "Ir", "Ir", "Ir", "Ir", "Ir", "Ir", "Ir", "Ir", "Ir", "Ir", "Ir", "Ir", "Ir", "Ir", "Ir", "Ir", "Ir", "Ir", "Ir", "Ir", "Ir", "Ir", "Ir", "Ir", "Ir", "Ir", "Ir", "Ir", "Ir", "Ir", "Ir", "Ir", "Ir", "Ir", "Ir", "Ir", "Ir", "Ir", "Ir", "Ir", "Ir", "Ir", "Ir", "Ir", "Ir", "Ir", "Ir"], "positions_angstrom": [[-1.886, 4.51, 13.343], [-7.224, 4.641, 13.328], [3.755, 4.502, 13.365], [-4.51, 3.796, 13.275], [-4.488, 9.307, 13.304], [0.854, 3.627, 13.324], [1.751, 6.51, 13.344], [-3.65, 6.614, 13.356], [-9.31, 6.42, 13.347], [-1.096, 1.689, 13.359], [-0.916, 7.353, 13.366], [-6.474, 7.381, 13.389], [-2.787, 2.736, 12.072], [-2.7, 8.35, 12.147], [-8.317, 8.263, 12.227], [-5.47, 5.597, 12.16], [-0.028, -0.026, 12.106], [-0.036, 5.507, 12.223], [0.917, 7.339, 10.941], [-4.58, 7.396, 10.957], [0.926, 1.822, 10.965], [-1.845, 0.911, 10.926], [-1.819, 6.472, 10.968], [-7.348, 6.476, 10.974], [-0.939, 3.693, 10.96], [-6.429, 3.717, 10.95], [-6.483, 9.216, 10.946], [-3.691, 4.627, 10.919], [-3.674, 10.135, 10.924], [1.817, 4.581, 10.99], [-2.771, 2.764, 9.788], [-2.747, 8.297, 9.751], [2.756, 2.763, 9.742], [-5.529, 5.549, 9.74], [0.002, -0.008, 9.767], [-0.001, 5.518, 9.733], [-1.828, 4.593, 8.545], [-7.358, 4.593, 8.545], [3.703, 4.593, 8.545], [-4.593, 3.702, 8.545], [-4.593, 9.233, 8.545], [0.938, 3.702, 8.545], [1.828, 6.468, 8.545], [-3.702, 6.468, 8.545], [-9.233, 6.468, 8.545], [-0.938, 1.828, 8.545], [-0.938, 7.358, 8.545], [-6.468, 7.358, 8.545], [-5.53, 5.53, 7.391], [-11.06, 5.53, 7.391], [0.0, 5.53, 7.391], [-2.765, 2.765, 7.383], [-2.765, 8.295, 7.383], [-8.295, 8.295, 7.383], [0.929, 7.368, 6.202], [-4.601, 7.368, 6.202], [0.929, 1.838, 6.202], [-1.838, 0.929, 6.202], [-1.838, 6.459, 6.202], [-7.368, 6.459, 6.202], [-0.929, 3.692, 6.202], [-6.459, 3.692, 6.202], [-6.459, 9.222, 6.202], [-3.692, 4.601, 6.202], [-3.692, 10.131, 6.202], [1.838, 4.601, 6.202], [-2.765, 2.765, 5.5], [-2.765, 8.295, 5.5], [-8.295, 8.295, 5.5], [-5.53, 5.53, 5.506], [-11.06, 5.53, 5.506], [0.0, 5.53, 5.506], [-2.151, 7.23, 15.662], [-0.364, 9.098, 15.476], [-2.928, 9.83, 15.6], [-5.464, 10.65, 15.365], [-7.993, 11.363, 15.625], [0.45, 6.567, 15.647], [1.555, 10.855, 15.609], [-1.05, 11.628, 15.655], [-3.585, 12.474, 15.77], [-6.107, 13.219, 15.795], [2.385, 8.351, 15.33], [-4.722, 7.922, 15.524], [-7.273, 8.728, 15.671], [-4.274, 15.069, 15.713], [4.213, 10.219, 15.773], [-1.027, 6.2, 17.956], [0.836, 8.025, 17.884], [-1.777, 8.753, 17.896], [-4.353, 9.49, 17.92], [-6.892, 10.233, 17.92], [-9.476, 11.002, 17.956], [2.668, 9.859, 17.922], [0.092, 10.586, 17.911], [-2.49, 11.324, 17.929], [-5.061, 12.071, 17.944], [-7.636, 12.82, 17.932], [-3.616, 6.908, 17.938], [-0.633, 13.176, 17.934], [-3.202, 13.94, 17.966], [-5.79, 14.68, 17.984], [0.083, 5.084, 20.146], [1.926, 6.928, 20.146], [-0.655, 7.665, 20.146], [-3.235, 8.402, 20.146], [-5.816, 9.14, 20.146], [-8.397, 9.877, 20.146], [3.77, 8.771, 20.146], [1.189, 9.508, 20.146], [-1.392, 10.246, 20.146], [-3.973, 10.983, 20.146], [-6.553, 11.721, 20.146], [3.032, 11.352, 20.146], [0.451, 12.089, 20.146], [-2.129, 12.827, 20.146], [-4.71, 13.564, 20.146], [-2.129, 7.296, 22.359], [-0.286, 9.14, 22.359], [-2.867, 9.877, 22.359], [-5.447, 10.615, 22.359], [-8.028, 11.352, 22.359], [0.451, 6.559, 22.359], [1.557, 10.983, 22.359], [-1.023, 11.721, 22.359], [-3.604, 12.458, 22.359], [-6.185, 13.195, 22.359], [2.295, 8.402, 22.359], [-4.71, 8.034, 22.359], [-7.291, 8.771, 22.359], [-4.341, 15.039, 22.359], [4.138, 10.246, 22.359]]}, "structure_relaxed_by_DFT": {"cell_angstrom": [[5.53, 5.53, 0.0], [-11.06, 5.53, 0.0], [0.0, 0.0, 27.859]], "elements": ["Mo", "Mo", "Mo", "Mo", "Mo", "Mo", "Mo", "Mo", "Mo", "Mo", "Mo", "Mo", "B", "B", "B", "B", "B", "B", "Mo", "Mo", "Mo", "Mo", "Mo", "Mo", "Mo", "Mo", "Mo", "Mo", "Mo", "Mo", "B", "B", "B", "B", "B", "B", "Mo", "Mo", "Mo", "Mo", "Mo", "Mo", "Mo", "Mo", "Mo", "Mo", "Mo", "Mo", "B", "B", "B", "B", "B", "B", "Mo", "Mo", "Mo", "Mo", "Mo", "Mo", "Mo", "Mo", "Mo", "Mo", "Mo", "Mo", "B", "B", "B", "B", "B", "B", "Ir", "Ir", "Ir", "Ir", "Ir", "Ir", "Ir", "Ir", "Ir", "Ir", "Ir", "Ir", "Ir", "Ir", "Ir", "Ir", "Ir", "Ir", "Ir", "Ir", "Ir", "Ir", "Ir", "Ir", "Ir", "Ir", "Ir", "Ir", "Ir", "Ir", "Ir", "Ir", "Ir", "Ir", "Ir", "Ir", "Ir", "Ir", "Ir", "Ir", "Ir", "Ir", "Ir", "Ir", "Ir", "Ir", "Ir", "Ir", "Ir", "Ir", "Ir", "Ir", "Ir", "Ir", "Ir", "Ir", "Ir", "Ir", "Ir", "Ir"], "positions_angstrom": [[-1.905, 4.552, 13.273], [-7.234, 4.675, 13.3], [3.747, 4.525, 13.324], [-4.509, 3.811, 13.23], [-4.5, 9.299, 13.251], [0.837, 3.596, 13.304], [1.767, 6.516, 13.318], [-3.625, 6.605, 13.328], [-9.285, 6.38, 13.278], [-1.07, 1.688, 13.302], [-0.899, 7.354, 13.332], [-6.474, 7.403, 13.353], [-2.773, 2.733, 12.041], [-2.702, 8.336, 12.1], [-8.328, 8.266, 12.185], [-5.487, 5.603, 12.101], [-0.031, -0.018, 12.053], [-0.025, 5.498, 12.186], [0.927, 7.331, 10.912], [-4.568, 7.388, 10.923], [0.923, 1.815, 10.92], [-1.845, 0.914, 10.881], [-1.8, 6.474, 10.926], [-7.351, 6.496, 10.93], [-0.945, 3.688, 10.92], [-6.437, 3.723, 10.921], [-6.493, 9.219, 10.916], [-3.699, 4.621, 10.885], [-3.678, 10.124, 10.888], [1.798, 4.564, 10.961], [-2.775, 2.767, 9.791], [-2.742, 8.295, 9.771], [2.749, 2.764, 9.751], [-5.532, 5.554, 9.769], [0.002, -0.014, 9.782], [-0.001, 5.514, 9.746], [-1.828, 4.593, 8.545], [-7.358, 4.593, 8.545], [3.703, 4.593, 8.545], [-4.593, 3.702, 8.545], [-4.593, 9.233, 8.545], [0.938, 3.702, 8.545], [1.828, 6.468, 8.545], [-3.702, 6.468, 8.545], [-9.233, 6.468, 8.545], [-0.938, 1.828, 8.545], [-0.938, 7.358, 8.545], [-6.468, 7.358, 8.545], [-5.53, 5.53, 7.391], [-11.06, 5.53, 7.391], [0.0, 5.53, 7.391], [-2.765, 2.765, 7.383], [-2.765, 8.295, 7.383], [-8.295, 8.295, 7.383], [0.929, 7.368, 6.202], [-4.601, 7.368, 6.202], [0.929, 1.838, 6.202], [-1.838, 0.929, 6.202], [-1.838, 6.459, 6.202], [-7.368, 6.459, 6.202], [-0.929, 3.692, 6.202], [-6.459, 3.692, 6.202], [-6.459, 9.222, 6.202], [-3.692, 4.601, 6.202], [-3.692, 10.131, 6.202], [1.838, 4.601, 6.202], [-2.765, 2.765, 5.5], [-2.765, 8.295, 5.5], [-8.295, 8.295, 5.5], [-5.53, 5.53, 5.506], [-11.06, 5.53, 5.506], [0.0, 5.53, 5.506], [-2.143, 7.253, 15.643], [-0.36, 9.113, 15.384], [-2.925, 9.869, 15.58], [-5.442, 10.67, 15.322], [-7.975, 11.393, 15.57], [0.473, 6.597, 15.615], [1.577, 10.864, 15.595], [-1.029, 11.643, 15.629], [-3.574, 12.499, 15.702], [-6.105, 13.239, 15.736], [2.395, 8.379, 15.285], [-4.709, 7.944, 15.451], [-7.249, 8.765, 15.638], [-4.259, 15.093, 15.659], [4.224, 10.242, 15.707], [-1.014, 6.207, 17.893], [0.854, 8.034, 17.857], [-1.759, 8.769, 17.849], [-4.337, 9.506, 17.869], [-6.879, 10.251, 17.872], [-9.458, 11.013, 17.903], [2.689, 9.874, 17.868], [0.104, 10.601, 17.87], [-2.477, 11.344, 17.877], [-5.044, 12.092, 17.895], [-7.615, 12.834, 17.883], [-3.605, 6.918, 17.874], [-0.619, 13.191, 17.879], [-3.184, 13.951, 17.898], [-5.77, 14.691, 17.916], [0.094, 5.103, 20.102], [1.937, 6.946, 20.102], [-0.644, 7.684, 20.102], [-3.224, 8.421, 20.102], [-5.805, 9.158, 20.102], [-8.386, 9.896, 20.102], [3.78, 8.79, 20.102], [1.2, 9.527, 20.102], [-1.381, 10.264, 20.102], [-3.962, 11.002, 20.102], [-6.542, 11.739, 20.102], [3.043, 11.37, 20.102], [0.462, 12.108, 20.102], [-2.118, 12.845, 20.102], [-4.699, 13.582, 20.102], [-2.118, 7.315, 22.316], [-0.275, 9.158, 22.316], [-2.856, 9.896, 22.316], [-5.436, 10.633, 22.316], [-8.017, 11.37, 22.316], [0.462, 6.578, 22.316], [1.568, 11.002, 22.316], [-1.012, 11.739, 22.316], [-3.593, 12.476, 22.316], [-6.174, 13.214, 22.316], [2.306, 8.421, 22.316], [-4.699, 8.052, 22.316], [-7.28, 8.79, 22.316], [-4.33, 15.057, 22.316], [4.149, 10.264, 22.316]]}, "work_of_adhesion_is_capped": "The calculated work to part is larger than the metal's own work of cohesion, so the work of adhesion is the latter. The work to part is the interface's, and a margin of under about 0.1 J/m² doesn't settle which would break first.", "notes_on_the_results": {"warnings": ["By PET-MAD's energies of known phases, these two would react, by 0.24 eV an atom. This is their contact before any new phase has grown."]}, "run_times": ["search of a film's placings with PET-MAD (132 atoms): 116 s on 16 vCPUs (AMD EPYC).", "r²SCAN+rVV10 relaxation of a slab, 5 runs (60 to 132 atoms): 34 to 700 s each on 16 vCPUs (Intel Xeon)."]}